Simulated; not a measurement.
{"formula": "SrSi", "space_group": "Cmcm", "property": "electron–phonon coupling and superconductivity", "method": {"name": "Harmonic phonons and their coupling to the electrons by linear response in r²SCAN, without spin–orbit coupling, and then the isotropic Eliashberg equations, with an assumed μ* of 0.13, the conventional value (arXiv:cond-mat/9604124), which we take at the phonons' root mean square energy", "program": "dft", "known_error": "In our tests on 39 superconductors it gave 0.3 to 5.5 times the measured transition temperature, and typically 1.3 times, on 20 its λ was typically 1.5 times the value inferred from experiment, and a few metals that hardly superconduct, or don't, got transitions of up to 12 K."}, "notes": ["The mesh of phonons stands for a supercell 11 Å wide. The electrons' smearing of 0.4 eV, with which the phonons were calculated, can hide a weak charge-density wave. For the sums over the Fermi surface, the phonons and their coupling were interpolated onto a much denser mesh.", "A transition temperature of zero means that none was found down to 0.1 K."], "caution": "Some of these results are doubtful; see the notes after them.", "values": {"electron_phonon_coupling_lambda": 0.18, "lambda_by_the_element_that_moves": {"Sr": 0.07, "Si": 0.11}, "three_lowest_branches_share_of_lambda_percent": 17, "most_strongly_coupled_share_of_the_zone_that_gives_half_of_lambda_percent": 19, "superconducting_temperature_K": 0.0, "superconducting_temperature_at_other_mu_star_K": {"0.10": 0, "0.16": 0}, "superconducting_temperature_anisotropic_K": 0.0, "sommerfeld_coefficient_with_phonon_enhancement_mJ_per_K2_per_mol_of_formula_units": 1.5, "states_of_both_spins_at_fermi_level_per_eV_per_atom": 0.28, "plasma_energy_eV": 2.3, "root_mean_square_fermi_speed_1e6_m_per_s": 0.45, "coupling_weighted_logarithmic_mean_phonon_energy_meV": 20, "coupling_weighted_root_mean_square_phonon_energy_meV": 24, "lambda_times_mean_square_phonon_energy_meV2": 100, "phonon_energy_below_which_half_of_lambda_lies_meV": 23, "highest_phonon_energy_meV": 43}, "structure": {"cell": {"a": 4.825, "b": 11.321, "c": 4.054}, "sites": [["Sr", "4c", 0, 0.1385, 0.25], ["Si", "4c", 0, 0.4363, 0.25]], "relaxed_in": "r²SCAN", "starting_structure": "a measured one from the Crystallography Open Database"}, "ground_state": {"method": "r²SCAN", "program": "dft", "energy_above_hull_meV_per_atom": 0, "magnetic_order": "none"}, "notes_on_the_results": {"notes": ["With an eighth of the points on the mesh for the Fermi surface, λ comes out within 1%. The full mesh's density of states is within 3% of the converged one. The phonons' own mesh wasn't refined. The phonons were calculated directly at none of the wavevectors that would double the primitive cell, so an instability there could be missed."]}, "run_times": {"this_property": ["r²SCAN single point (4 atoms, 80 k-points): 4 s on 4 vCPUs (Intel Xeon 6975P-C).", "r²SCAN relaxation, 2 runs (4 atoms, 4 steps): 6 s (336 k-points) and 49 s (1,920 k-points) on 4 vCPUs (AMD EPYC).", "r²SCAN DFPT electron–phonon coupling with its ground state, Boltzmann resistivity and Eliashberg equations (4 atoms, 405 k-points, 15-point q-mesh, 7,680-point fine k- and q-mesh): 47 min on 16 vCPUs (Intel Xeon).", "Together these used 12 vCPU-hours."]}}